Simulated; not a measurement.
{"formula": "Ba3Al(BO3)3", "space_group": "R-3", "property": "point defect", "of": {"defect": "Nd on Ba's site"}, "method": {"name": "r²SCAN supercell at one k-point, searched from several starting structures in PBEsol, relaxed in VASP, given its energies by single points in our DFT code, corrected for its size, and set against HSE06's band edges, with the 4f electrons of Nd held in the core, as many as Nd³⁺ has", "program": "VASP 6.6.1 for the supercells' structures, with our DFT code for their energies, our DFT code for the band edges and the permittivity, and pydefect 0.10.1 for the correction", "known_error": "This sort of defect wasn't checked systematically, but donors' levels deeper than 0.1 eV were 0.4 eV from measured ones on average, and anion vacancies' 0.6 eV; any level at which the 4f shell of Nd gains or loses an electron is missing, and so is any charge that needs one; formation energies were 0.5 eV off for Schottky and Frenkel pairs, nearly all in halides, and a like calculation of neutral oxygen vacancies was 0.8 eV off. All those tests but the oxygen vacancies' had VASP's energies for the supercells, and not our DFT code's. The cells weren't relaxed again in our DFT code, which would usually change the energies only slightly. A capture's relaxation and emission peak are more sensitive to that."}, "notes": ["Charges from +1 to −1 were calculated, in a supercell of 128 atoms whose images lie 12.6 Å apart. There, at one mean-value k-point, away from Γ, VASP relaxed eleven defect structures with PBEsol, and then, with r²SCAN, the best at each charge that the defect held. A relaxation stops, often at its first step in the second functional, once it is predicted to gain under 4 meV more in the first or 8 meV in the second, and that gain is counted. One that runs out of steps may have up to 50 meV left. The size correction (after Kumagai and Oba) uses a static permittivity of 10.1 to 10.5 by axis.", "The 4f electrons of Nd are held in the core, so any band edge, level or trapping that they would bring is left out.", "The remaining notes are on the crystal's structure and ground state.", "The gap in r²SCAN is typically 20 to 30% too narrow, by our tests."], "caution": "Some of these results are doubtful; see the notes after them.", "structure": {"cell": {"a": 12.593, "c": 9.005}, "sites": [["Ba", "18f", 0.0377, 0.4717, 0.3012], ["Al", "3a", 0, 0, 0], ["Al", "3b", 0, 0, 0.5], ["B", "18f", 0.051, 0.173, 0.2333], ["O", "18f", 0.0153, 0.2562, 0.1935], ["O", "18f", 0.0268, 0.8914, 0.1315], ["O", "18f", 0.044, 0.1422, 0.3821]], "relaxed_in": "r²SCAN", "starting_structure": "a guess, made by putting other elements into another crystal's structure, and relaxing or resizing it with learned potentials"}, "values": {"host_band_gap_eV": 6.34, "stable_charges": [1, 0, -1], "transition_levels": [{"charges": "+1/0", "above_valence_band_eV": 5.12, "below_conduction_band_eV": 1.22}, {"charges": "0/-1", "above_valence_band_eV": 5.55, "below_conduction_band_eV": 0.79}], "formation_energy_with_fermi_level_at_valence_band_top_eV": {"+1": -2.79, "0": 2.32, "-1": 7.87}, "formation_energy_with_fermi_level_in_mid_gap_eV": 0.38, "growth_for_these_energies": {"favours_the_defect": "most", "chemical_potentials_from_elements_at_0_K_eV": {"Nd": -2.89, "Ba": -2.04}, "in_equilibrium_with": ["solid Ba₃(BO₃)₂ from our own calculations", "solid BaB₂O₄ from our own calculations", "solid BaB₆ from the Materials Project", "solid NdBO₃ from the Materials Project"]}, "unpaired_electrons_outside_4f_shells": {"+1": 0, "0": 1, "-1": 0}, "capture_of_a_carrier": {"charge_before": 0, "captures": "hole", "zero_phonon_line_eV": 5.12, "relaxation_energy_eV": 1.41, "mean_phonon_energy_meV": 77, "huang_rhys_factor": 18.2, "classical_barrier_to_nonradiative_capture_eV": 2.44, "emission_peak_if_radiative_eV": 3.71, "emission_width_at_300_K_eV": 0.82}}, "ground_state": {"method": "r²SCAN", "program": "our DFT code", "energy_above_hull_meV_per_atom": 2, "magnetic_order": "none"}, "notes_on_the_results": {"notes": ["Aligned by the mean electrostatic potential, HSE06's valence-band top lies 0.86 eV below r²SCAN's, and its conduction-band bottom 0.23 eV above r²SCAN's, whose gap is 5.25 eV with the supercell's settings. Unless it is said below, a deep level stays put while those edges move, so its depth changes by that edge's shift.", "The formation energies and levels are from single points in our DFT code with r²SCAN, at the same k-point, on the structures that VASP relaxed: the perfect cell's and the defect's at charges of +1, 0 and −1. The elements' energies are our DFT code's too, as the chemical potentials are. The structures, the spins, the orbitals that decide which states count and the relaxation that follows a capture are VASP's. So are r²SCAN's own gap and band edges above, and the energy by which the perfect crystal traps a carrier, which therefore compares only roughly with the energies here. Our DFT code holds the 4f electrons of Nd in the core too, with an f projector that was set by agreement with VASP.", "At a charge of +1, it has 9 O at 2.50 to 2.83 Å and 3 B at 2.84 to 3.10 Å, where Ba had 9 O at 2.72 to 2.96 Å and 3 B at 3.00 to 3.18 Å. At a charge of 0, with one unpaired electron and 57% of the atoms' spin on one Nd, it has 8 O at 2.52 to 2.90 Å and 3 B at 2.68 to 3.27 Å, where Ba had 9 O at 2.72 to 2.96 Å and 3 B at 3.00 to 3.18 Å (of which 1 O is now 3.17 Å away). At a charge of −1, it has 2 B at 2.44 to 3.10 Å and 8 O at 2.51 to 2.98 Å, where Ba had 9 O at 2.72 to 2.96 Å and 3 B at 3.00 to 3.18 Å (of which 1 B is now 3.38 Å away and 1 O is now 3.32 Å away), and lies 0.4 Å off the site.", "These energies put the crystal 2 meV per atom above its competing phases of other formulas, which is within the functional's error, so it is taken as level with them, which narrows the chemical potentials' range or fixes them.", "At a charge of 0 the defect can capture a hole from the valence-band top, which frees 5.12 eV. The atoms then move, by 3.7 amu^½ Å in mass-weighted distance, and give 1.41 eV to phonons, so the emission peaks at 3.71 eV. Of that relaxation, 0.36 eV is the correction for the cell's size, mostly for the ions' polarisation beyond it. The motion and its forces are only those within the cell. By the forces that set off that motion, the phonons' mean energy is 77 meV, and so the Huang–Rhys factor is 18. That makes the band 0.78 eV wide at half its height in the cold, and 0.82 eV at 300 K. The two states' parabolas cross 2.4 eV up, which is the classical barrier to capture without light. Any error in HSE06's gap passes into these energies. Stiff modes rule the phonons' mean energy, so the Huang–Rhys factor is a lower bound. This isn't the light of a transition within Nd's own d or f shells, which wasn't calculated. The hole is taken from its band's edge, though by this method it first traps itself in this crystal, by 0.76 eV, which would lower the zero-phonon line by as much. In our tests in GaN, this method's emission peaks were 0.15 to 0.9 eV too low.", "O₂ is taken as no richer than at 1000 K and 1 bar, and all else is at 0 K. With the Fermi level less than 2.79 eV above the valence-band top its energy is below zero, so it would form until it had pushed the Fermi level back.", "By this method, the last electron at a charge of −1 is bound hardly more deeply, if at all, than one that traps itself in the perfect crystal, which gains 0.78 eV with its self-interaction avoided. So it may belong or pass to the host, and that charge may not be stable. Only the nearest neighbours are listed, so longer bonds may be left out. HSE06 often makes so wide a gap too narrow, by a few tenths of an eV or, in the widest, by over 2 eV, so levels may lie further from one edge or both than is given, and one just inside the true gap may be missed. The edges' error also passes into the formation energies of charged states, and of those with a shallow or localised carrier."]}, "run_times": {"this_property": ["Our DFT code, r²SCAN single point (32 atoms, 3×3×3 k-mesh): 16 s on 4 vCPUs (AMD EPYC).", "Our DFT code, HSE06 single point with band energies (32 atoms, 3×3×3 k-mesh, bands at 1 k-point): 84 s on 16 vCPUs (AMD EPYC).", "Our DFT code, r²SCAN single point with band energies (32 atoms, 54 k-points, bands at 4 k-points): 10 s on 16 vCPUs (AMD EPYC).", "Our DFT code, r²SCAN DFPT Γ-point phonons, permittivity and Born charges with their ground state (32 atoms, 3×3×3 k-mesh, further k-points of its own for the field's response): 43 s on 16 vCPUs (AMD EPYC).", "pydefect, finite-size charge corrections, 12 runs: 2 to 3 s each on 4 vCPUs (AMD EPYC), summing to 31 s.", "Our DFT code, r²SCAN single point, 3 runs (128 atoms, 1 k-point): from 41 s (charged cell) to 62 s (spin-polarised) on 16 vCPUs (Intel Xeon), summing to 2.5 min.", "Our DFT code, r²SCAN single point (128 atoms, 1 k-point): 2.0 min on 4 vCPUs (Intel Xeon).", "Its runs, timed or not, include those on the perfect crystal, and any on an element, but not those behind its hull of competing phases."]}}